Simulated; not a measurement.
{"film": "amorphous Ga₂O₃", "defect": "one added H", "method": "Plane-wave PAW DFT in VASP 6.6.1, with the potentials In_d, Ga_d_GW, Zn, O and H, at 450 eV, in a periodic amorphous cell of about 72 metal atoms, made self-consistent at the one k-point (¼, ¼, ¼). Each run begins with a rough one in PBEsol, which in a charged cell gives a BRMIX warning, as it starts from neutral atoms. Every run is a single point at a structure that r²SCAN relaxed in our DFT code, in a cell that a learned potential had quenched. A defect's structure is a minimum from a search about one site. It needn't be the lowest there, nor its charge the stable one. The cell has one defect for about 100 O, and a uniform background cancels any charge. Its O are matched to the perfect film's by the least movement, which also names any vacant site, and a distance from the defect is from the nearest of that site and its H. r²SCAN and LAK are meta-GGAs, and HSE06 is a screened hybrid. A quadrupole coupling, as NMR sees it, is C_Q = eQV_zz/h, where V_zz is the largest principal value in size of the electric field gradient at the nucleus, with the atoms at rest and no spin. η is that tensor's asymmetry, from 0 to 1, and near 1 the sign of C_Q means little. Q is 2.85783 for ²H, −25.58 for ¹⁷O, 772 for ¹¹⁵In, 107 for ⁷¹Ga and 122 for ⁶⁷Zn, in mb (Pyykkö, Mol. Phys. 116, 1328, 2018), the last good to 8%. The cores are frozen, so their polarisation is left out. The atoms described are any H, any hydroxyl's O, the nearest metal to any H on metal and, where electrons are trapped, the nearby metal or pair of metals whose spheres gain most s electrons in r²SCAN. Beside an H, those must also match the metals that hold the electrons in our DFT code. If that leaves no O or no metal, the most changed one is added, which is that within 4 Å whose 1s level the defect moves most, up or down. In, Ga and Zn count as bonded to O within 2.65, 2.35 and 2.5 Å, and to H within 2.45, 2.2 and 2.25, and H to O within 1.3.", "film's_making": "The film is modelled by 8 cubic, periodic and stoichiometric cells of 180 atoms, with no surface and no hydrogen of their own. A learned potential cooled each from a melt, at 10 K/ps from 1,900 to 700 K, at no pressure. r²SCAN relaxed the cells to zero pressure, though a cube keeps a shear stress of about 1 GPa, and aged them: it put a vacancy (neutral, and +2) or a proton at each O, or a hydride beside each metal atom, relaxed, undid that and relaxed again, and kept any form that was over 0.04 eV lower with no O–O or metal–metal bond. A wider search can still find lower ones. A sputtered or ALD film isn't made so, and its structure may differ.", "known_errors": "Against PySCF's r²SCAN with all electrons in 11 small molecules, the gradients at In, Ga and Zn were on average 10 to 12% too small with the usual potentials, and 2 to 4% with semicore ones, which free the next s and p shells. With either they were about 4% too small at O, and 3% too large at H. In four cells of amorphous InGaZnO₄, semicore potentials raised In's by 10%, Ga's by 9% and Zn's by 4%. No value here is corrected for that. In five defects' cells with the usual potentials, a cutoff of 600 eV or four k-points moved an element's in r²SCAN by under 1% on average. No larger cell was tried, and no second code has repeated a film.", "lab_check": "Against seven measured couplings of Zn, Ga and O in crystalline oxides and hydroxides, r²SCAN's median miss was 20%, which misses our bar of 15%, LAK's 20% and HSE06's 18%. r²SCAN's were 20 to 26% too small at three Ga, 43% at the one Zn, and up to 17% too large at three O. With semicore potentials, which we tried afterwards, its median miss was 18%. We found none at In or H, or in a film.", "series": "Quadrupole couplings: added H atoms in amorphous Ga₂O₃", "cell": {"name": "cell 1, site 107", "atoms_with_no_defect": "Ga72 O108", "side_Å": 12.95, "film's_density_g/cm³": 5.26}, "charge": "+1", "hydrogen_is": "a hydroxyl", "atoms_within_4_Å_of_the_defect_or_described_below,_by_their_numbers_in_this_cell,_xyz_in_Å": "H 180: 0.00 0.00 0.00; O 158: -0.02 -0.14 -0.97; O 107: -0.14 -0.16 1.95; Ga 22: -0.42 -2.09 -1.14; Ga 54: -1.07 1.13 -1.90; O 175: 0.97 -2.29 0.26; O 100: -1.92 -1.98 -0.01; Ga 44: 0.46 -1.89 1.99; O 147: -0.71 2.74 -0.98; O 90: -2.73 0.81 -1.20; O 96: 1.96 2.37 0.54; O 77: 2.81 -0.21 -1.44; O 103: 2.94 -0.49 1.10; Ga 43: 3.10 0.99 -0.08; Ga 9: -1.13 0.97 2.92; Ga 29: 1.67 0.29 -2.87; Ga 68: 2.77 -1.93 -0.13; Ga 65: 1.11 3.22 -0.88; O 155: -1.91 -1.70 -2.44; O 87: -0.11 0.93 -3.42; O 84: -2.51 1.77 1.87; Ga 37: -3.25 -1.12 -1.19; O 125: 2.02 2.23 -2.16", "about_this_form": ["The film doesn't go back once this defect is undone, so its changes include a lasting rearrangement."], "nuclei": [{"nucleus": "²H of atom 180", "is": "a hydroxyl's H", "neighbours_(and_how_many_O_each_metal_has)": "nearest O at 0.985 and 1.97 Å; its O has Ga at 1.89 Å (4 O), Ga at 1.99 Å (5 O)", "C_Q_MHz": {"r²SCAN": 0.235, "LAK": 0.234, "HSE06": 0.236}, "η": {"r²SCAN": 0.09, "LAK": 0.09, "HSE06": 0.09}}, {"nucleus": "¹⁷O of atom 158", "is": "a hydroxyl's O", "neighbours_(and_how_many_O_each_metal_has)": "Ga at 1.89 Å (4 O), Ga at 1.99 Å (5 O); H at 0.985 Å", "from_the_defect_Å": 0.98, "in_the_perfect_film": "Ga at 1.83 Å (4 O), Ga at 1.83 Å (4 O), Ga at 2.02 Å (6 O)", "moved_from_there_Å": 0.41, "in_the_perfect_film_in_r²SCAN": {"C_Q_MHz": 4.95, "η": 0.62}, "C_Q_MHz": {"r²SCAN": 5.94, "LAK": -5.96, "HSE06": 6.02}, "η": {"r²SCAN": 0.93, "LAK": 0.98, "HSE06": 0.9}}, {"nucleus": "⁷¹Ga of atom 37", "is": "the most changed metal within 4 Å", "neighbours": "O at 1.92, 1.97, 1.97, 2.00, 2.01 and 2.12 Å; nearest metal Ga at 2.89 Å", "from_the_defect_Å": 3.63, "in_the_perfect_film": "O at 1.88, 1.89, 1.95, 1.96 and 2.04 Å; nearest metal Ga at 2.91 Å", "moved_from_there_Å": 0.33, "in_the_perfect_film_in_r²SCAN": {"C_Q_MHz": -4.8, "η": 0.98}, "C_Q_MHz": {"r²SCAN": -11.0, "LAK": -11.1, "HSE06": -11.4}, "η": {"r²SCAN": 0.55, "LAK": 0.55, "HSE06": 0.52}}], "other_atoms_within_4_Å": {"columns": "the atom (and its neighbours), its distance from the defect in Å, C_Q in MHz in the perfect film in r²SCAN, the same here in r²SCAN, LAK and HSE06, and η here in r²SCAN", "rows": ["O 107 (Ga2) 1.97 -7.35 -6.75 -6.37 -6.99 0.46", "Ga 22 (5 O, was 4 O) 2.41 -13.9 -20.1 -20.2 -20.8 0.96", "Ga 54 (4 O) 2.46 -16.9 -27.5 -27.6 -28.7 0.12", "O 175 (Ga3) 2.50 5.51 5.80 5.45 5.97 0.31", "O 100 (Ga3) 2.76 6.06 5.05 4.68 5.25 0.42", "Ga 44 (4 O) 2.78 -12.4 14.0 14.1 14.5 0.32", "O 147 (Ga3) 2.99 5.39 5.87 5.42 6.11 0.54", "O 90 (Ga3) 3.09 6.23 5.32 5.03 5.47 0.29", "O 96 (Ga3) 3.12 5.77 5.48 5.04 5.71 0.06", "O 77 (Ga3) 3.16 4.97 4.91 4.52 5.10 0.70", "O 103 (Ga3) 3.18 5.69 5.55 5.16 5.77 0.57", "Ga 43 (4 O) 3.26 -20.2 -19.6 -19.6 -20.5 0.47", "Ga 9 (4 O) 3.28 30.0 27.8 27.9 29.1 0.97", "Ga 29 (5 O, was 6 O) 3.34 7.8 20.4 20.6 20.9 0.70", "Ga 68 (5 O) 3.38 -21.0 -21.1 -21.3 -21.7 0.12", "Ga 65 (4 O) 3.51 19.8 -18.6 -18.6 -19.5 0.50", "O 155 (Ga3) 3.54 3.75 3.61 3.30 3.84 0.87", "O 87 (Ga3) 3.54 -5.18 5.85 5.52 6.04 0.65", "O 84 (Ga3) 3.60 5.48 5.41 5.08 5.57 0.44", "O 125 (Ga3) 3.70 5.02 5.04 4.72 5.20 0.50"]}, "run_times": ["r²SCAN ground state, with core levels and field gradients, in VASP, 2 runs (180 to 181 atoms): 492 to 872 s each on 16 vCPUs (AMD EPYC, Intel Xeon).", "LAK ground state, with core levels and field gradients, in VASP (181 atoms): 1,192 s on 16 vCPUs (AMD EPYC).", "HSE06 ground state, with core levels and field gradients, in VASP (181 atoms): 4,181 s on 16 vCPUs (AMD EPYC)."]}